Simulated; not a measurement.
{"title": "Cr dissolved in Nb₂N", "series": ["Cr in conducting nitrides, between the sites", "Cr in conducting nitrides, on a metal's site", "Guests in Nb₂N, between the sites", "Guests in Nb₂N, on the Nb site"], "method": "Plane-wave PAW DFT in our DFT code, in a neutral periodic cell of the ideal crystal, of fixed size, at 0 K, with no zero-point energy or spin–orbit coupling. The learned potential PET-OMat-S 1.0 proposed starting structures, and gives none of the values. r²SCAN relaxed them with quicker settings: a 2×2×2 k-mesh, a smearing of 0.2 eV, coarser grids, larger cores for a host's late metals, and plane waves that fade out around 390 eV. r²SCAN's energies are single points at those structures, on a 6×6×6 mesh (interpolated from a coarser one) with that cutoff at 510 eV and a search for lower electronic and magnetic states, and are extrapolated from a smearing of 0.1 eV to none. PBEsol, RPBE and optB86b-vdW gave single points on the coarse mesh, with spin only where r²SCAN has moments and with those structures stretched to each one's own lattice, and take r²SCAN's correction for the mesh.", "definitions": "A solution energy is that of putting one guest atom in the crystal, and is positive where that costs energy. The guest comes from body-centred cubic Cr, begun antiferromagnetic, whose atoms' moments, in μB, are 2.5 in r²SCAN, 0.0 in PBEsol, 1.4 in RPBE and 0.8 in optB86b-vdW. A removed host atom goes to a reservoir at either of two limits. Each is where the host meets that pure element (body-centred cubic Nb; N₂ gas) or, if that comes first, where the other element's vacancies cost nothing. Each method has its own limits, which are named as in r²SCAN. These are outer bounds, which ignore antisites, the host's other compounds and any that the guest would form. A relaxation volume is by how much the defect would swell the crystal at a fixed shape (which the bulk modulus also assumes), from the cell's pressure. The strain energy is roughly what that swelling would take off the solution energy, and hasn't been taken off. A route's highest saddle includes the making of any vacancy, and so is its activation energy in equilibrium, along its easiest direction. Routes and sites that aren't listed aren't compared, and may be lower.", "known_errors": "These solution energies haven't been checked against measurements. Interstitials' barriers in compounds haven't been checked against measurements. In compounds, activation energies were on average 51% off the measured ones, and 9 of 10 were too high. That misses our mark for the values. In tests, a final mesh 1.6 times as dense moved 9 solution energies by 0.03 eV on average (0.9% of their size, and 0.06 eV at most). Cells of twice the size moved 15 solution energies by 0.05 eV on average (1.4% of their size, and 0.19 eV at most). VASP in our DFT code's place moved 9 solution energies by 0.01 eV on average (0.3% of their size, and 0.03 eV at most).", "host": {"name": "Nb₂N", "structure": "ε-Fe₂N type, a hexagonal metal with half its octahedral holes filled", "space_group": "P-31m (162)", "r²SCAN lattice constants, Å": [5.304, 5.304, 4.977], "r²SCAN bulk modulus, GPa": 270, "supercell": "108 sites, at least 11.72 Å from their images", "formation energy, eV per atom": {"r²SCAN": -1.05, "PBEsol": -1.07, "RPBE": -0.81, "optB86b-vdW": -1.05}, "r²SCAN mean Bader charges, e": {"Nb": 0.89, "N": -1.78}, "r²SCAN chemical potentials, in eV from the pure elements'": {"Nb-rich": {"Nb": 0.0, "N": -3.15}, "N-rich": {"Nb": -1.58, "N": 0.0}}}, "sites": {"on the Nb site": {"solution energy, eV": {"against pure Nb": {"r²SCAN": 1.48, "PBEsol": 1.55, "RPBE": 1.39, "optB86b-vdW": 1.51}, "Nb-rich": {"r²SCAN": 1.48, "PBEsol": 1.55, "RPBE": 1.39, "optB86b-vdW": 1.51}, "N-rich": {"r²SCAN": -0.1, "PBEsol": -0.05, "RPBE": 0.17, "optB86b-vdW": -0.07}}, "agreement": "r²SCAN, PBEsol, RPBE and optB86b-vdW put its value against pure Nb from 1.39 to 1.55 eV, a spread of 11% of r²SCAN's value.", "in r²SCAN": {"guest's nearest atoms' distances, Å": {"N": [2.08, 2.11, 2.11]}, "guest's Bader charge, e": 0.68, "guest's Bader volume, Å³": 12.3, "guest's moment, μB": 2.47, "relaxation volume, Å³": -3.5, "guest's moment in the other methods, μB": {"PBEsol": 1.32, "RPBE": 1.9, "optB86b-vdW": 1.52}, "those distances in the perfect crystal, Å": {"N": [2.16, 2.17, 2.17]}, "guest's distance from the site, Å": 0.04, "largest move of a host atom, Å": 0.07, "strain energy of the fixed cell, eV": 0.01, "atoms around the guest (x y z from it, Å)": "N -0.84 1.46 1.22; N 1.74 -0.01 -1.19; N -0.87 -1.51 -1.19; Nb -1.74 -0.04 2.46; Nb 0.90 1.49 2.46; Nb -2.62 1.50 0.02; Nb 0.01 3.02 0.02; Nb 0.89 -1.55 -2.45; Nb 0.91 1.49 -2.48; Nb -1.75 -0.04 -2.48; Nb -2.61 -1.55 0.03; Nb 2.65 1.49 0.03; Nb 0.00 -3.06 0.03; Nb 2.65 -1.53 0.03; Nb 0.90 -1.56 2.52"}}, "added, as an interstitial": {"solution energy, eV": {"r²SCAN": 5.46, "PBEsol": 5.35, "RPBE": 5.2, "optB86b-vdW": 5.14}, "agreement": "r²SCAN, PBEsol, RPBE and optB86b-vdW put it from 5.14 to 5.46 eV, a spread of 6% of r²SCAN's value.", "in r²SCAN": {"form": "The guest is on a site of N, 0.13 Å from its centre. An atom of N lies off the sites, 2.15 Å from the guest.", "guest's nearest atoms' distances, Å": {"N": [2.15], "Nb": [2.35, 2.36, 2.36, 2.38, 2.38, 2.38]}, "guest's Bader charge, e": -0.69, "guest's Bader volume, Å³": 13.9, "guest's moment, μB": 0.0, "relaxation volume, Å³": 15.3, "atoms around the guest (x y z from it, Å)": "N 0.00 0.01 2.15; Nb -2.00 -0.17 1.23; Nb 1.16 -1.64 1.23; Nb 0.85 1.82 1.23; Nb -1.05 -1.54 -1.47; Nb 1.87 -0.13 -1.47; Nb -0.82 1.69 -1.47; N -2.76 -1.57 -0.16; N 2.75 -1.59 -0.16; N 0.01 3.19 -0.16", "strain energy of the fixed cell, eV": 0.13}}}, "compared": {"Nb-rich": {"lowest of these sites": {"r²SCAN": "Nb site", "PBEsol": "Nb site", "RPBE": "Nb site", "optB86b-vdW": "Nb site"}, "each route's highest saddle over the guest on its lowest site, eV": {"as an interstitial": {"r²SCAN": 4.92, "PBEsol": 4.53, "RPBE": 4.63, "optB86b-vdW": 4.41}, "by Nb vacancies": {"r²SCAN": 5.48, "PBEsol": 6.05, "RPBE": 5.05, "optB86b-vdW": 5.76}}, "lowest of these routes": {"r²SCAN": "as an interstitial", "PBEsol": "as an interstitial", "RPBE": "as an interstitial", "optB86b-vdW": "as an interstitial"}}, "N-rich": {"lowest of these sites": {"r²SCAN": "Nb site", "PBEsol": "Nb site", "RPBE": "Nb site", "optB86b-vdW": "Nb site"}, "each route's highest saddle over the guest on its lowest site, eV": {"as an interstitial": {"r²SCAN": 6.5, "PBEsol": 6.14, "RPBE": 5.85, "optB86b-vdW": 5.98}, "by Nb vacancies": {"r²SCAN": 3.9, "PBEsol": 4.44, "RPBE": 3.83, "optB86b-vdW": 4.19}}, "lowest of these routes": {"r²SCAN": "by Nb vacancies", "PBEsol": "by Nb vacancies", "RPBE": "by Nb vacancies", "optB86b-vdW": "by Nb vacancies"}}}, "run_times": ["r²SCAN relaxation of the perfect supercell, in our DFT code (108 atoms): 61 s on 16 vCPUs (AMD EPYC).", "r²SCAN single points at the full cutoff, on the fine mesh with a search for lower electronic states, and on the coarse mesh, in our DFT code (108 atoms): 679 s on 16 vCPUs (AMD EPYC).", "single points in PBEsol, RPBE, optB86b-vdW, in our DFT code (108 atoms): 146 s on 8 vCPUs (AMD EPYC).", "relaxations of a reference crystal or molecule in each functional, in our DFT code, 8 runs (1 to 9 atoms): 7 to 87 s each on 8 vCPUs (AMD EPYC).", "a search for single sites' forms with the learned potential PET-OMat-S 1.0, which only proposes structures (108 atoms): 70 s on 4 vCPUs (AMD EPYC).", "r²SCAN relaxations of one site, in our DFT code (108 atoms): 386 s on 8 vCPUs (AMD EPYC 9755).", "r²SCAN single points at the full cutoff, on the fine mesh with a search for lower electronic states, and on the coarse mesh, in our DFT code, 7 runs (108 to 109 atoms): 36 to 54 s each on one H100.", "single points in PBEsol, RPBE, optB86b-vdW, in our DFT code, 2 runs (108 to 109 atoms): 28 to 54 s each on one H100.", "a search for forms and paths with the learned potential PET-OMat-S 1.0, which only proposes structures, 2 runs (109 atoms): 780 to 851 s each on 8 vCPUs (Intel Xeon).", "a stretch of the search for the lowest path, which is many r²SCAN relaxations and elastic bands, in our DFT code (109 atoms): 574 s on one H100."]}